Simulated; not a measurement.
{"formula": "LiH2AsO4", "space_group": "Pna2_1", "property": "surface energy and band edges", "of": {"face": "(1 1 0)", "termination": "H, with O at 0.91 Å, O at 1.03 Å, HO at 1.17 Å and Li at 1.64 Å beneath it as cut"}, "method": {"name": "r²SCAN on a slab", "program": "dft"}, "notes": ["The cut isn't flat, but goes round some atoms.", "The cut breaks 5.5 Li–O (1.95 Å) bonds per nm², besides 2.7 H–O (1.54 Å) contacts, for the two new faces together.", "The slab is bare and stoichiometric. A learned potential (PET-OMat) chose its cut and starting positions, from which r²SCAN relaxed it, with its middle held.", "The remaining notes are on the crystal's structure and ground state.", "The gap in r²SCAN is typically 20 to 30% too narrow, by our tests."], "caution": "Some of these results are doubtful; see the notes after them.", "structure": {"cell": {"a": 6.401, "b": 7.711, "c": 7.308}, "sites": [["Li", "4a", 0.0182, 0.2148, 0], ["H", "4a", 0.016, 0.8786, 0.0574], ["H", "4a", 0.0168, 0.3633, 0.3276], ["As", "4a", 0.1976, 0.5799, 0.1739], ["O", "4a", 0.0596, 0.0114, 0.5971], ["O", "4a", 0.0785, 0.3808, 0.2001], ["O", "4a", 0.0778, 0.691, 0.0097], ["O", "4a", 0.2191, 0.6864, 0.3694]], "relaxed_in": "r²SCAN", "starting_structure": "a measured one from the Crystallography Open Database", "slab": {"atoms": 96, "thickness_A": 14.8, "surface_cell": {"a": 7.31, "b": 10.02, "gamma": 90.0}}}, "values": {"surface_energy_J_per_m2": null, "ionisation_energy_eV": null, "electron_affinity_eV": null}, "ground_state": {"method": "r²SCAN", "program": "dft", "energy_above_hull_meV_per_atom": 5, "magnetic_order": "none"}, "notes_on_the_results": {"notes": ["More than 3.5 Å below the face, neighbouring atoms move 0.5 Å against each other as the slab relaxes, so it may no longer be a piece of this crystal. So its figures are unreliable, and none is given as a value."], "on_the_method": {"known_error": "None applies, since it gives no value."}}, "run_times": {"this_property": ["The learned potential PET-OMat, first guess at the structure, which DFT may not use (32 atoms): 16 s on 4 vCPUs (Intel Xeon).", "The learned potential PET-OMat, screening and relaxations of candidate slabs, 4 runs: from 3.9 min (at most 128 atoms, 1 face) to 19 min (at most 128 atoms, 12 faces) on 16 vCPUs, summing to 39 min.", "r²SCAN relaxation in a fixed cell, 2 runs (96 atoms, 6 k-points, cell with vacuum): 52 s (8 steps) and 1.7 min (13 steps) on 16 vCPUs (AMD EPYC).", "r²SCAN single point, 2 runs (96 atoms, 6 k-points, cell with vacuum): 21 to 27 s each on 16 vCPUs (AMD EPYC).", "r²SCAN single point, 2 runs (32 atoms): 14 s (30 k-points) and 30 s (36 k-points) on 4 vCPUs.", "r²SCAN relaxation in a fixed cell, 4 runs (cell with vacuum): from 39 s (64 atoms, 9 k-points, 9 steps) to 2.6 min (192 atoms, 6 k-points, 8 steps) on 16 vCPUs (AMD EPYC), summing to 5.4 min.", "r²SCAN single point, 7 runs: from 12 s (64 atoms, 4 k-points, cell with vacuum) to 1.8 min (192 atoms, 8 k-points, cell with vacuum) on 16 vCPUs (AMD EPYC), summing to 4.2 min.", "r²SCAN single point with band energies, 2 runs (cell with vacuum): 77 s (96 atoms, 9 k-points, bands at 20 k-points) and 4.2 min (192 atoms, 8 k-points, bands at 17 k-points) on 16 vCPUs (AMD EPYC).", "r²SCAN single point with band energies, 2 runs (32 atoms, bands at 1 k-point): 15 s (3×3×3 k-mesh) and 15 s (24 k-points) on 4 vCPUs (AMD EPYC).", "HSE06 single point, 3 runs: from 20 s (32 atoms, 3×3×3 k-mesh) to 89 s (128 atoms, 2 k-points, cell with vacuum) on 16 vCPUs (AMD EPYC), summing to 2.6 min.", "Together these used 16 vCPU-hours.", "These runs were for 4 cuts of its faces together."]}}